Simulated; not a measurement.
{"formula": "FeSn3Se", "space_group": "Pm-3m", "property": "spin–orbit splittings at the band edges", "method": {"name": "r²SCAN with spin–orbit coupling", "program": "dft", "known_error": "In our tests on 11 semiconductors with no atom heavier than tellurium, r²SCAN's split-off energies were typically 5% under the measured ones (in Carrier and Wei, arXiv:cond-mat/0403409), while its gaps are usually too narrow, and its spin splittings have had only one test against measurement (Sakano et al., arXiv:1205.3005)."}, "notes": ["The bands, and so the gap, were made self-consistent with spin–orbit coupling, with no atom moved.", "The crystal has an inversion, which with time reversal keeps every level twofold, so no band's spins are split.", "The remaining notes are on the crystal's structure and ground state.", "r²SCAN puts the magnetic metals Cr, Fe and Co too low in energy beside many of their compounds, so this crystal's energy above the hull may be too high."], "values": {"r²SCAN_gap_without_the_coupling_eV": 0.75, "r²SCAN_gap_with_the_coupling_eV": 0.71, "valence_top_at": "Γ", "conduction_bottom_at": "X", "valence_split_off_energy_eV": 0.15, "valence_spin_splitting_meV": 0, "valence_spin_splitting_coefficient_α_eV_Å": 0, "conduction_spin_splitting_meV": 0, "conduction_spin_splitting_coefficient_α_eV_Å": 0}, "structure": {"cell": {"a": 4.885}, "sites": [["Fe", "1a", 0, 0, 0], ["Sn", "3d", 0.5, 0, 0], ["Se", "1b", 0.5, 0.5, 0.5]], "relaxed_in": "r²SCAN", "starting_structure": "a calculated one from the Alexandria database"}, "ground_state": {"method": "r²SCAN", "program": "dft", "energy_above_hull_meV_per_atom": 220, "magnetic_order": "none"}, "notes_on_the_results": {"notes": ["Without the coupling, the valence edge at Γ is a threefold level. With it, the edge there is fourfold, counting spins, and a twofold level lies 154 meV lower, which is the split-off energy.", "Without the coupling, the conduction edge isn't a threefold level that lies clear of the other bands, so it gets no split-off energy.", "The remaining notes are on the crystal's structure and ground state.", "At its size, the gap in r²SCAN is typically 20 to 40% too narrow, by our tests, and can be under half the real one."]}, "run_times": {"this_property": ["r²SCAN+SOC single point with band energies (5 atoms, 128 k-points, with a search for the band edges over many further k-points): 8 s on 16 vCPUs (Intel Xeon)."]}}